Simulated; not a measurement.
{"formula": "Ba2Au3AlGe4", "space_group": "P-4m2", "property": "Bader charges", "method": {"name": "r²SCAN, with Bader's analysis of the density", "program": "our DFT code", "known_error": "In our tests on over 100 crystals, our DFT code's and VASP's mean charges of an element differed by 0.01 e in the median, and by about 0.3 e at most, in perchlorates, where our DFT code's match a calculation with all the electrons."}, "notes": ["Sites are numbered by element in the order of the structure's list, and are given only where an element's atoms differ by 0.05 e or more.", "A Bader charge is not an oxidation state: in a salt it's usually smaller, and in an alloy it also counts how the atoms share the space.", "Our own script averages the atoms' charges, and gives any maximum of the density on a bond between two like atoms of a non-metal or metalloid to those atoms.", "Electrons between the atoms, as in an electride, count as an atom's unless the density has a maximum there.", "The values leave out spin–orbit coupling."], "structure": {"cell": {"a": 4.537, "c": 10.96}, "sites": [["Ba", "2g", 0, 0.5, 0.2538], ["Au", "1a", 0, 0, 0], ["Au", "2g", 0, 0.5, 0.625], ["Al", "1b", 0.5, 0.5, 0], ["Ge", "1c", 0.5, 0.5, 0.5], ["Ge", "1d", 0, 0, 0.5], ["Ge", "2g", 0, 0.5, 0.8671]], "relaxed_in": "r²SCAN", "starting_structure": "a calculated one from the Alexandria database"}, "values": {"mean_charges_e": {"Ba": 1.29, "Au": -0.88, "Al": 1.24, "Ge": -0.3}, "charges_of_unlike_sites_e": {"Au1": -0.84, "Au2": -0.9, "Ge1": 0.13, "Ge2": 0.15, "Ge3": -0.74}, "mean_basin_volumes_Å3": {"Ba": 25.1, "Au": 25.4, "Al": 13.0, "Ge": 21.6}}, "ground_state": {"method": "r²SCAN", "program": "our DFT code", "energy_above_hull_meV_per_atom": 56, "magnetic_order": "none"}, "run_times": {"this_property": ["Our DFT code, r²SCAN single point with Bader charges (10 atoms, 384 k-points): 41 s on 4 vCPUs (AMD EPYC)."]}}